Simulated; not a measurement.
{"what": "The passage of one Ru atom through graphene with a 21.8° tilt boundary of pentagons and heptagons.", "series": ["Metals through graphene with a 21.8° tilt boundary of pentagons and heptagons (the metal changes)", "Ru through openings in graphene (the opening changes)"], "method": "Plane-wave PAW DFT in our DFT code, with a smooth cutoff about 450 eV, Gaussian smearing of 0.05 eV, a dipole correction and a search for lower electronic states at each minimum and top. Structures, and every value that names no other method, are from r²SCAN+rVV10 on a shifted 2×2 k-mesh, at its own lattice constant. The values of HSE06+rVV10, rev-vdW-DF2, RPBE are single points at those structures, and not their own minima or saddles. HSE06's rVV10 has our DFT code's own fitted damping. RPBE has no dispersion. Each value under energies includes the change that r²SCAN+rVV10 gave on a shifted 4×4 k-mesh. The periodic cell is neutral, with one guest, and the sheet free-standing, with no substrate, metal film or field. Energies are static, with no zero-point or thermal terms, and with collinear spin and no spin–orbit coupling.", "search": "The learned potential PET-MAD-S 1.6 proposed the structures: it dropped the atom on up to ten spots of each face (or of one, where they're alike) and put it at 16 random places in the sheet, all within 2.3 Å of the defect's middle, and relaxed 12 ways through, of which 2 had their minima relaxed in DFT. The minima and tops given here were then relaxed in r²SCAN+rVV10, with every atom free and the cell fixed, the tops by a climbing elastic band. The atom was also dropped into the widest channel in r²SCAN+rVV10 itself. The path is the lowest over all those hops, which may be joined through copies by symmetry. Hops that looked far lower than the highest weren't climbed. No path was tried on which the atom stays behind in place of one of the sheet's, so a lower route may exist. The landings and the path were chosen on the coarser k-mesh. In choosing the deepest minimum, one more within 0.15 eV of the lowest was also compared on the finer one.", "lab_check": "The barriers are unchecked, as we found no measured one for a metal's passage through a known opening. Against related measurements, mostly on supported sheets or bulk crystals, r²SCAN+rVV10 missed two of our marks. Taking a top under the free atom's energy plus 0.3 eV as passable, it gave 4 of 5 reported outcomes (3 of them inferred with DFT's help), but not the only one that was blocked, Au at bilayer silica. For K on graphene it gave a binding 46% (0.46 eV) stronger, and a height just over 7% lower, than those on graphite, against marks of 25% and 7%. It met our marks on 6 bond lengths in graphene's holes (1.2% off on average; 4 are EXAFS fits of N-doped carbon powders) and on adatoms' sites and magnetism (5 of 6 right, but not Co's site).", "known_errors": "The search can miss a lower path or minimum. A second one, with other random starts and twice the effort, moved 5 of 58 random cases' barriers by over 0.1 eV: one down by 0.4 eV (53%), and four up by 8 to 14%. Another learned potential led DFT to a barrier over 0.1 eV lower in 2 of 27 (by 4 to 5%), and to such a deeper minimum in 1 of 28 (by 7% of its binding). Cells about twice as large moved 10 barriers by 0.05 eV on average (1.5% of their mean, but 45% of the smallest), and their binding energies by up to 7%, though the cases that depend most on the k-mesh weren't among them. In 4 cases VASP, on the same structures, differed by up to 0.02 eV in the barrier (at most 8%) and up to 0.13 eV in the binding energy (29% of that one).", "definitions": "A minimum counts if the guest has pulled none of the sheet's atoms from its place and lies within 3.1 Å of the defect's axis, or else only where no other was found. A landing is the lowest such one that an atom dropped from that side relaxed into, which can lie within the sheet, or at which the proposed paths stopped at over 0.5 Å from the middle on that side, if the way from there has the same top. A barrier is the path's top over that landing, so it leaves out the energy to get away again afterwards. The binding energy is the free atom's and the empty sheet's, less that of the deepest minimum that counts, which needn't lie on the path. A height is over the sheet's middle plane, as that lies about the atom. The solid metal is hcp Ru.", "empty_sheet": {"cell": "C96", "unstrained_lattice_constant_A": 2.455, "faces_are_alike": true, "widest_straight_channel_radius_to_the_nuclei_A": 1.54, "buckling_A": 0.11, "cell_moment_muB": {"r²SCAN+rVV10": 0.0, "HSE06+rVV10": 0.0, "rev-vdW-DF2": 0.0, "RPBE": 0.0}, "work_function_of_the_upper_face_eV": 4.41, "about": "The cell holds two opposed boundaries, 9.7 Å apart, and its sides were relaxed before the guest came."}, "free_atom_moment_muB": {"r²SCAN+rVV10": 4.0, "HSE06+rVV10": 4.0, "rev-vdW-DF2": 4.0, "RPBE": 4.0}, "energies": {"barrier_from_above_eV": {"r²SCAN+rVV10": 4.81, "HSE06+rVV10": 5.61, "rev-vdW-DF2": 4.12, "RPBE": 3.96}, "binding_energy_eV": {"r²SCAN+rVV10": 1.75, "HSE06+rVV10": 1.65, "rev-vdW-DF2": 2.12, "RPBE": 1.22}, "top_over_the_free_atom_eV": {"r²SCAN+rVV10": 3.09, "HSE06+rVV10": 3.99, "rev-vdW-DF2": 2.13, "RPBE": 2.86}, "top_over_the_deepest_minimum_eV": {"r²SCAN+rVV10": 4.83, "HSE06+rVV10": 5.63, "rev-vdW-DF2": 4.25, "RPBE": 4.08}, "deepest_minimum_over_the_solid_metal_eV": {"r²SCAN+rVV10": 4.92}, "top_over_the_solid_metal_eV": {"r²SCAN+rVV10": 9.76}, "deepest_minimum_over_an_adatom_on_the_perfect_sheet_eV": {"r²SCAN+rVV10": -0.31, "HSE06+rVV10": -0.29, "rev-vdW-DF2": -0.29, "RPBE": -0.3}, "top_over_an_adatom_on_the_perfect_sheet_eV": {"r²SCAN+rVV10": 4.52, "HSE06+rVV10": 5.35, "rev-vdW-DF2": 3.95, "RPBE": 3.77}}, "agreement": {"barrier_from_above": "The 4 functionals span 1.65 eV (34% of r²SCAN+rVV10's value), and agree on the sign.", "binding_energy": "The 4 functionals span 0.90 eV (51% of r²SCAN+rVV10's value), and agree on the sign.", "top_over_the_free_atom": "The 4 functionals span 1.86 eV (60% of r²SCAN+rVV10's value), and agree on the sign."}, "rates": {"about": "log₁₀ of the passages a second of an atom at the upper landing, by Arrhenius's law with an assumed, and not calculated, attempt frequency of 10¹³ per second. It leaves out getting away on the far side, and the atom's leaving by easier ways.", "at_100_C": {"r²SCAN+rVV10": -52.0, "HSE06+rVV10": -62.8, "rev-vdW-DF2": -42.6, "RPBE": -40.5, "spread_in_decades": 22.3}, "at_400_C": {"r²SCAN+rVV10": -23.0, "HSE06+rVV10": -29.0, "rev-vdW-DF2": -17.8, "RPBE": -16.6, "spread_in_decades": 12.4}}, "landing_from_above": {"height_A": 1.62, "nearest_neighbours_A": {"C": [2.25, 2.31, 2.32, 2.35, 2.35, 2.4, 2.41]}, "guest_hirshfeld_moment_muB": 1.99, "guest_bader_charge_e": 0.59, "largest_move_of_a_sheet_atom_A": 0.24, "cell_moment_muB": {"r²SCAN+rVV10": 2.0, "HSE06+rVV10": 2.0, "rev-vdW-DF2": 2.0, "RPBE": 2.0}, "work_function_of_the_upper_face_eV": 4.0}, "deepest_minimum": {"height_A": 1.73, "nearest_neighbours_A": {"C": [2.14, 2.22, 2.23, 2.23, 2.36, 2.37]}, "guest_hirshfeld_moment_muB": 1.73, "guest_bader_charge_e": 0.5, "largest_move_of_a_sheet_atom_A": 0.17, "cell_moment_muB": {"r²SCAN+rVV10": 2.0, "HSE06+rVV10": 2.0, "rev-vdW-DF2": 2.0, "RPBE": 2.0}, "work_function_of_the_upper_face_eV": 4.11}, "top_of_the_path": {"height_A": -0.18, "nearest_neighbours_A": {"C": [1.84, 1.86, 1.97, 1.99, 2.24, 2.25, 2.28]}, "guest_hirshfeld_moment_muB": 0.54, "guest_bader_charge_e": 0.85, "sheet_bonds_opened": ["C–C from 1.44 to 2.48 Å", "C–C from 1.49 to 2.64 Å"], "largest_move_of_a_sheet_atom_A": 1.93, "cell_moment_muB": {"r²SCAN+rVV10": 1.0, "HSE06+rVV10": 1.0, "rev-vdW-DF2": 0.0, "RPBE": 0.92}, "work_function_of_the_upper_face_eV": 4.44, "energy_of_bending_the_sheet_alone_eV": 10.13}, "path": {"about": "From above to below, in r²SCAN+rVV10, without the finer mesh. Energies count from the landing from above, and the images' include the smearing's entropy.", "steps": [{"minimum_eV": 0.0, "height_A": 1.62, "nearest_neighbours_A": {"C": [2.25, 2.31, 2.32, 2.35, 2.35, 2.4, 2.41]}}, {"hop": "climbed", "top_eV": 4.8, "images_height_A": [1.62, 1.74, 1.16, 1.76, 1.63, 1.55, -0.18, -1.77, -1.62], "images_eV": [0.0, 0.26, 2.55, 0.38, 0.01, 0.43, 4.8, 0.32, 0.0], "images_cell_moment_muB": [2.0, 2.0, 0.0, 2.0, 2.0, 2.0, 1.0, 2.0, 2.0], "its_dips_relaxed": [{"minimum_eV": 0.0, "height_A": 1.62, "nearest_neighbours_A": {"C": [2.25, 2.31, 2.31, 2.35, 2.35, 2.41, 2.41]}}]}, {"minimum_eV": 0.0, "height_A": -1.62, "nearest_neighbours_A": {"C": [2.25, 2.31, 2.32, 2.35, 2.35, 2.4, 2.41]}}], "crosses_this_far_from_the_axis_A": 0.2, "higher_paths_tops_eV": [5.29]}, "structures": {"about": "Cartesian positions in Å, from r²SCAN+rVV10, of the guest and of 24 of the sheet's atoms about its way.", "cell": [[13.051, 0.0, 0.0], [0.0, 19.346, 0.0], [0.0, 0.0, 14.0]], "empty": ["C -3.27 2.38 0.04", "C -2.78 1.10 0.05", "C -1.43 0.72 0.05", "C 0.95 1.38 0.04", "C -0.44 1.71 0.04", "C 1.84 2.52 0.03", "C -0.92 3.08 0.02", "C 3.74 -1.10 0.05", "C 3.26 2.38 0.04", "C 3.26 -2.38 0.04", "C -2.31 -3.41 0.02", "C 2.89 0.00 0.06", "C 1.50 0.00 0.05", "C 3.74 1.10 0.05", "C 1.84 -2.52 0.03", "C -0.44 -1.71 0.04", "C 0.95 -1.38 0.04", "C -0.92 -3.08 0.02", "C 0.00 -4.16 0.01", "C 1.38 -3.87 0.01", "C -1.43 -0.72 0.05", "C -3.64 0.00 0.06", "C -2.78 -1.10 0.05", "C -3.27 -2.38 0.04"], "landing_from_above": ["Ru -0.04 0.00 1.51", "C -3.28 2.38 -0.07", "C -2.81 1.11 -0.15", "C -1.44 0.72 -0.18", "C 0.95 1.39 -0.10", "C -0.45 1.72 -0.12", "C 1.86 2.54 -0.04", "C -0.92 3.10 -0.04", "C 3.75 -1.10 -0.06", "C 3.26 2.38 -0.03", "C 3.26 -2.38 -0.05", "C -2.31 -3.41 -0.05", "C 2.91 0.00 -0.07", "C 1.51 0.00 -0.12", "C 3.75 1.10 -0.05", "C 1.86 -2.54 -0.06", "C -0.45 -1.72 -0.13", "C 0.95 -1.39 -0.11", "C -0.92 -3.10 -0.07", "C 0.00 -4.17 -0.03", "C 1.39 -3.87 -0.03", "C -1.44 -0.72 -0.19", "C -3.65 0.00 -0.15", "C -2.81 -1.11 -0.16", "C -3.28 -2.38 -0.09"], "deepest_minimum": ["Ru 2.19 -1.19 1.65", "C -3.27 2.38 -0.03", "C -2.78 1.11 -0.07", "C -1.43 0.72 -0.07", "C 0.94 1.41 -0.04", "C -0.45 1.72 -0.04", "C 1.84 2.53 -0.02", "C -0.92 3.09 -0.01", "C 3.75 -1.10 -0.12", "C 3.26 2.38 -0.03", "C 3.26 -2.39 -0.09", "C -2.32 -3.41 -0.04", "C 2.90 0.01 -0.10", "C 1.49 0.02 -0.07", "C 3.75 1.12 -0.07", "C 1.84 -2.54 -0.09", "C -0.47 -1.72 -0.06", "C 0.93 -1.38 -0.07", "C -0.93 -3.09 -0.05", "C -0.01 -4.17 -0.04", "C 1.38 -3.89 -0.06", "C -1.44 -0.72 -0.07", "C -3.64 0.00 -0.08", "C -2.79 -1.10 -0.08", "C -3.27 -2.38 -0.06"], "top_of_the_path": ["Ru -0.02 -0.18 -1.22", "C -3.24 2.41 -0.42", "C -2.77 1.16 -0.86", "C -1.41 1.06 -1.05", "C 1.07 1.75 -0.85", "C -0.41 2.03 -0.78", "C 1.94 2.75 -0.41", "C -0.88 3.26 -0.31", "C 3.71 -1.08 -0.94", "C 3.34 2.48 -0.38", "C 3.20 -2.41 -0.85", "C -2.42 -3.55 -0.44", "C 2.98 0.16 -1.04", "C 1.69 0.49 -1.23", "C 3.83 1.21 -0.67", "C 1.79 -2.77 -1.03", "C -0.63 -2.32 -1.45", "C 0.75 -1.96 -1.52", "C -1.04 -3.42 -0.70", "C -0.05 -4.35 -0.37", "C 1.35 -4.05 -0.55", "C -1.56 -1.30 -1.78", "C -3.57 -0.03 -0.92", "C -2.83 -1.25 -1.21", "C -3.33 -2.46 -0.66"]}, "run_times": ["relaxation with r²SCAN+rVV10 in our DFT code (2 atoms): 4 s on 8 vCPUs (AMD EPYC).", "starting structures, relaxed by the learned potential PET-MAD-S 1.6 (96 atoms): 95 s on 4 vCPUs (AMD EPYC).", "relaxation with r²SCAN+rVV10 in our DFT code (96 atoms): 37 s on 16 vCPUs (AMD EPYC).", "r²SCAN+rVV10 relaxations in our DFT code, with searches for lower electronic states, 11 runs (96 to 97 atoms): 43 to 581 s each on 16 vCPUs (AMD EPYC, Intel Xeon 6975P-C).", "a search for resting places and paths, by the learned potential PET-MAD-S 1.6 (97 atoms): 1,019 s on 8 vCPUs (Intel Xeon).", "r²SCAN+rVV10 climbing elastic band in our DFT code, with a search for lower electronic states at its top, 2 runs (97 atoms): 2,174 to 2,304 s each on 16 vCPUs (AMD EPYC).", "single points in our DFT code, with searches for lower electronic states, by r²SCAN+rVV10, rev-vdW-DF2, RPBE, 5 runs (1 to 97 atoms): 30 to 419 s each on 16 vCPUs (AMD EPYC).", "HSE06+rVV10 single point in our DFT code, started from r²SCAN+rVV10's, with searches for lower electronic states, 4 runs (1 to 97 atoms): 23 to 35 s each on one H200.", "HSE06+rVV10 single point in our DFT code, started from r²SCAN+rVV10's, with searches for lower electronic states (97 atoms): 41 s on one H100.", "single points in our DFT code, with searches for lower electronic states, by r²SCAN+rVV10 (96 atoms): 204 s on 16 vCPUs (AMD EPYC).", "r²SCAN+rVV10 relaxation of the solid metal in our DFT code (2 atoms): 10 s on 8 vCPUs (AMD EPYC)."]}